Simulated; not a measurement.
{"formula": "Ca2MnO3", "space_group": "Immm", "property": "refractive index and optical absorption", "method": {"name": "r²SCAN+U by independent particles, moved to HSE06's gap, without excitons, local fields, phonons or spin–orbit coupling", "program": "dft", "known_error": "We have no test on magnets, and in our tests on 54 other crystals with direct gaps over 1.2 eV, it missed the refractive index measured below the gap by 3% on average."}, "notes": ["In a magnet one shift for all transitions is crude, and those within an ion's own shell, which colour many such crystals, are missing.", "The onsets share the error of HSE06's gap. We have no test on such salts of divalent manganese, and in our tests on ten ionic halides without moments, to which it gave 4 to 6 eV, HSE06 was 1.1 to 2.6 eV narrower than the measured band gap.", "The remaining notes are on the crystal's structure and ground state.", "In our tests on oxides of divalent Mn or Ni, the gap in r²SCAN with a U was mostly too narrow, by up to 1.8 eV.", "r²SCAN+U can choose the wrong magnetic order, or give one to a crystal that really has none."], "values": {"refractive_index_at_long_wavelengths": 1.91, "electronic_permittivity": 3.64, "refractive_index_at_589_nm": 1.94, "refractive_index_at_589_nm_by_polarisation": {"along a": 1.94, "along b": 1.95, "along c": 1.93}, "birefringence_at_long_wavelengths": 0.017, "birefringence_at_589_nm": 0.02, "abbe_number": 36, "onset_of_direct_absorption_at_1_per_μm_eV": 4.83, "onset_above_band_gap_eV": 0.62, "onset_of_direct_absorption_at_10_per_μm_eV": 5.64, "direct_absorption_at_589_nm_per_μm": 0, "efficiency_of_an_ideal_solar_cell_0.5_μm_thick_by_direct_absorption_percent": 0.0}, "structure": {"cell": {"a": 3.298, "b": 4.71, "c": 9.873}, "sites": [["Ca", "4i", 0, 0, 0.3349], ["Mn", "2a", 0, 0, 0], ["O", "2d", 0.5, 0, 0.5], ["O", "4j", 0.5, 0, 0.1582]], "relaxed_in": "r²SCAN+U (U = 1.7 eV on Mn)", "starting_structure": "a calculated one from the Alexandria database"}, "ground_state": {"method": "r²SCAN+U", "program": "dft", "energy_above_hull_meV_per_atom": 21, "magnetic_order": "antiferromagnetic"}, "notes_on_the_results": {"notes": ["Every transition is moved up by 0.83 eV, which makes the least direct gap 4.31 eV, as in HSE06. The band gap in HSE06 is 4.22 eV, and without phonons nothing is absorbed between the two.", "The transition across r²SCAN+U's least direct gap is forbidden or nearly so: its Kane energy 2|p|²/m is under 0.01 eV. The first transition at that point whose mean Kane energy is 1 eV or more lies 1.84 eV higher.", "Direct absorption that is under 1 per μm, but can still matter in a thick piece, begins at the least direct gap of 4.31 eV.", "Some polarisation reaches 1 per μm at 4.78 eV, and at 4.94 eV all of them do, a spread of 0.16 eV. By axis, it is first reached at 4.93 eV along a, 4.79 eV along b and 4.85 eV along c.", "Up to 11 eV, the mean ε₂, smoothed by 0.1 eV, has peaks of 3.9 at 6.6 eV and 4.5 at 7.9 eV."]}, "run_times": {"this_property": ["HSE06 single point with band energies (12 atoms, 36 k-points, bands at 5 k-points, spin-polarised): 19 s on 16 vCPUs (AMD EPYC).", "r²SCAN+U single point with independent-particle optics (12 atoms, 256 k-points, 128-point k-mesh for the optics, 118 bands, k·p interpolation between the k-points, spin-polarised): 44 s on 16 vCPUs (AMD EPYC).", "r²SCAN+U single point with independent-particle optics (12 atoms, 256 k-points, 1 k-point for the optics, 49 empty bands, spin-polarised): 28 s on 16 vCPUs (AMD EPYC).", "Together these used 24 vCPU-minutes."]}}